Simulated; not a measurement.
{"formula": "NbAu2", "space_group": "P6/mmm", "property": "relaxed structure and ground state", "method": {"name": "RPBE", "program": "dft", "in_general": "The crystal is relaxed with density functional theory in a plane-wave PAW code, using RPBE, a GGA functional, with spin. DFT starts from a learned potential's guess (PET-MAD or PET-OMat) where that lies near the starting structure, and from the starting structure too where the guess goes far. A few collinear magnetic orders are tried wherever a moment survives, and the relaxation keeps the starting symmetry unless such an order lowers it. All this is at 0 K, for perfectly ordered crystals, without zero-point energy, spin–orbit coupling, a Hubbard U or long-range dispersion forces."}, "values": {"volume_Å3_per_atom": 17.9, "density_g_per_cm3": 15.06, "formation_energy_eV_per_atom": -0.127, "band_gap_eV": 0.0, "magnetic_order": "none"}, "structure": {"cell": {"a": 4.722, "c": 2.781}, "sites": [["Nb", "1a", 0, 0, 0], ["Au", "2d", "1/3", "2/3", 0.5]], "relaxed_in": "RPBE", "starting_structure": "a measured one from the Crystallography Open Database", "before_relaxation": {"space_group": "P6/mmm", "cell": {"a": 4.61, "c": 2.72}, "sites": [["Nb", "1a", 0, 0, 0], ["Au", "2d", "1/3", "2/3", 0.5]]}}, "measured": ["Measured at an unlisted temperature: a = 4.610 Å and c = 2.720 Å (Naturwissenschaften 47, 512, 1960; COD 1510446). The relaxed volume is 7.3% larger."], "notes_on_the_results": {"notes": ["Relaxed NbAu₂: space group P6/mmm, 3 atoms in the primitive cell, 17.90 Å³ per atom, 15.06 g/cm³", "Neighbours: Nb has 2 Nb at 2.78 Å (180° apart) and 12 Au at 3.06 Å. Au has 5 Au (3 at 2.73 and 2 at 2.78 Å) and 6 Nb at 3.06 Å.", "Formation energy: −0.127 eV per atom, from bcc Nb (space group Im-3m) and fcc Au (space group Fm-3m).", "Magnetism: no moments. No lower state came from starting with parallel spins. The first, coarse run had moments, which died in the relaxation.", "Band gap (RPBE): none, so it is a metal. The density of states at the Fermi level, averaged over about 0.1 eV, is 0.31 per eV per atom."]}, "run_times": {"this_calculation": ["RPBE single point, 4 runs (3 atoms): from 3 s (832 k-points, light settings) to 9 s (200 k-points, spin-polarised) on 4 vCPUs, summing to 20 s.", "RPBE relaxation, 3 runs (3 atoms): from 8 s (896 k-points, spin-polarised, 6 steps) to 12 s (4,704 k-points, 5 steps) on 4 vCPUs (AMD EPYC), summing to 29 s.", "RPBE single point with band energies (3 atoms, 1,134 k-points, bands at 320 k-points): 6 s on 4 vCPUs (AMD EPYC).", "Together these used 3.7 vCPU-minutes."]}}